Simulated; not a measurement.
{"formula": "YInWO6", "space_group": "P4_2nm", "property": "second-order optical susceptibility", "method": {"name": "r²SCAN perturbation theory to third order, for the electrons at low frequency with the ions held", "program": "The DFT code, with our own scripts for the figures over directions", "known_error": "In our tests on 17 crystals with gaps over 1.5 eV in r²SCAN, a main entry was typically 15% from the one measured with infrared light and at worst 3 times it, in NaNO₂, and small entries were far rougher."}, "notes": ["The response has local fields but no excitons, and keeps r²SCAN's own gap, which is about 2.8 eV on its k-mesh, though a mesh can miss the band edges.", "d is half of χ⁽²⁾, in Voigt's notation with x, y and z along a, b and c. Symmetry, and Kleinman's at low frequency, gives the entries that aren't listed, and all change sign in the inverted crystal.", "A powder's d is Kurtz and Perry's root mean square over orientations, which ignores phase matching. The largest d is a size, without its sign.", "Miller's ratio is the powder's d over the cube of the mean linear susceptibility.", "The values leave out spin–orbit coupling.", "The remaining notes are on the crystal's structure and ground state.", "The gap in r²SCAN is typically 20 to 30% too narrow, by our tests."], "values": {"powder_d_pm_per_V": 3.53, "largest_d_with_pump_and_harmonic_polarised_alike_pm_per_V": 4.2, "light_polarised_for_that_d": "at θ = 51° from z, at any φ", "d_pm_per_V": {"d31": -3.34, "d33": -1.55}, "refractive_indices_for_light_polarised": {"across c": 2.135, "along c": 2.22}, "miller_ratio_pm_per_V": 0.071}, "structure": {"cell": {"a": 4.895, "c": 9.72}, "sites": [["Y", "2a", 0, 0, 0], ["In", "2a", 0, 0, 0.3306], ["W", "2a", 0, 0, 0.6669], ["O", "4c", 0.1806, 0.1806, 0.514], ["O", "4c", 0.1905, 0.1905, 0.8077], ["O", "4c", 0.2213, 0.2213, 0.1706]], "relaxed_in": "r²SCAN", "starting_structure": "a calculated one from the Alexandria database"}, "ground_state": {"method": "r²SCAN", "program": "dft", "energy_above_hull_meV_per_atom": 68, "magnetic_order": "none"}, "run_times": {"this_property": ["r²SCAN DFPT Raman tensors and χ⁽²⁾ with their ground state (18 atoms, 75 k-points, further k-points of its own for the field's response): 36 s on 16 vCPUs (AMD EPYC)."]}}